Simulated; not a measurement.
{"formula": "Y2Zn5Al3", "space_group": "Ibam", "property": "plasma frequency and Fermi velocity", "method": {"name": "r²SCAN", "program": "The DFT code and BoltzTraP2 26.3.1", "known_error": "In our tests on 28 metals, its plasma frequencies missed the measured ones by 13% in the median and were mostly too high, most of all in the magnets Fe and FeSn, at 1.7 and 2.6 times the measured."}, "notes": ["BoltzTraP2 interpolated the bands from 14775 irreducible k-points. The sums over the Fermi surface are at 300 K, without spin–orbit coupling. The plasma frequency is Drude's, unscreened. All electrons are taken to have one mean free path λ, which isn't calculated. Correlations that make electrons heavier are left out."], "values": {"plasma_frequency_eV": 5.28, "rms_fermi_velocity_1e5_m_per_s": 8.13, "resistivity_times_mean_free_path_1e-16_ohm_m2": 15.1, "lowest_plasma_frequency_eV": 5.06, "highest_plasma_frequency_eV": 5.58, "resistivity_times_mean_free_path_along_best_axis_1e-16_ohm_m2": 13.0, "resistivity_times_mean_free_path_along_worst_axis_1e-16_ohm_m2": 16.5}, "structure": {"cell": {"a": 10.612, "b": 11.703, "c": 5.848}, "sites": [["Y", "8j", 0.2463, 0.1247, 0], ["Zn", "4a", 0, 0, 0.25], ["Zn", "8g", 0, 0.2586, 0.25], ["Zn", "8j", 0.1404, 0.3751, 0], ["Al", "4b", 0.5, 0, 0.25], ["Al", "8j", 0.1319, 0.8716, 0]], "relaxed_in": "r²SCAN", "starting_structure": "a calculated one from the Alexandria database"}, "ground_state": {"method": "r²SCAN", "program": "dft", "energy_above_hull_meV_per_atom": 28, "magnetic_order": "none"}, "notes_on_the_results": {"notes": ["The plasma frequency is 5.58 eV along a, 5.19 along b and 5.06 along c, with a root mean square of 5.28. On their own k-mesh, these sums have 0.29 states per eV and atom at the Fermi level.", "The resistivity times λ is 13.0 × 10⁻¹⁶ Ω m² along a, 16.3 along b and 16.5 along c, with a harmonic mean of 15.1."]}, "run_times": {"this_property": ["r²SCAN single point with band energies, 24 runs (20 atoms, 144 k-points): from 15 s (bands at 106 k-points) to 2.1 min (bands at 1,642 k-points) on 16 vCPUs (AMD EPYC), summing to 29 min.", "BoltzTraP2, band interpolation and Boltzmann transport, 5 runs (20 atoms, 8 bands): from 4 s (51 irreducible k-points) to 21 s (1,840 irreducible k-points) on 4 vCPUs (Intel Xeon), summing to 49 s.", "BoltzTraP2, band interpolation and Boltzmann transport, 2 runs (20 atoms, 8 bands): 93 s (5,067 irreducible k-points) and 11 min (14,775 irreducible k-points) on 32 vCPUs.", "Together these used 15 vCPU-hours."]}}